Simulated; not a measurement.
{"fragment": "CH2C(O)CHC(CH2)O", "formula": "C5H5O2", "face": "Ru(10-11)", "about": "Part of a network of reactions for the thermal atomic layer deposition of Ru on itself. The slab was cut from the crystal at rev-vdW-DF2's lattice (a = 2.711, c = 4.276 Å), and is 6.5 Å thick, with its lowest 50% of atoms held. In rev-vdW-DF2 its surface energy is 10% above that of the lowest face that was tried, (0001). In rev-vdW-DF2's tests of this slab with Cl, CO and an adatom, a finer k-mesh than the energies' moved an energy of adsorption by up to 0.02 eV (1.0%), a wider cell (where the site was the same) by 0.008 eV (0.4%), and more held layers by 0.09 eV (4.8%), where the percentages are of those energies' mean size.", "method": "Plane-wave PAW DFT. rev-vdW-DF2 made the structures and vibrations, from starts that learned potentials proposed, and r²SCAN+rVV10, optB88-vdW and RPBE are single points on those structures. optB88-vdW is close kin to rev-vdW-DF2, so their agreement shows little, and RPBE has no dispersion, so it binds large fragments too weakly. A star marks what is adsorbed. Each fragment is alone in its cell on a clean face, where a film that grows is crowded and rough. Energies are electronic, with no zero-point energy unless they say so. The slab is Ru56, with its lowest 28 atoms held, in a cell of 0.93 nm² by 22.5 Å, with a dipole correction. Its k-mesh is 2×2 shifted for structures and 3×3 for energies, which are extrapolated from a Gaussian smearing of 0.2 eV. Each energy had a search for lower electronic states. rev-vdW-DF2's also tested for a magnet, and the other methods have spin only where it found one. Free molecules and solids were relaxed in rev-vdW-DF2 too, in cells and meshes of their own, and each method has one cutoff for them and the slab. Atoms count as bonded within 1.22 times the sum of their covalent radii plus 0.1 Å, and hollows of different stacking aren't told apart. Wavenumbers are with the slab held still, so by the reduced mass the stretch of a bond to one of its atoms is too low, by up to about half where that atom is much the lighter.", "search": "The learned potential PET-MAD relaxed 112 starts, which were made by docking it at random sites. It then tried 96 changes to the lowest. Another learned potential relaxed 144 more starts. DFT relaxed 5 of the proposed structures.", "known_errors": ["Against 9 binding energies of H, O and small molecules on Ru, Rh and Ir, derived from measurements, the mean absolute error was 0.33 eV (29% of the mean size) in rev-vdW-DF2, 0.49 (43%) in r²SCAN+rVV10, 0.33 (29%) in optB88-vdW and 0.29 (25%) in RPBE. In rev-vdW-DF2, all of them were too strong. RPBE's error is mostly that of NH₃ and two alkanes, which it binds too weakly or not at all. In rev-vdW-DF2, 7 differences between them of over 0.2 eV (0.61 on average) were 25% off, and 100% had the right sign. So rev-vdW-DF2 missed our pass mark (0.2 eV and 25%, with differences under 50% off and 85% right in sign). Trends between faces are barely tested. No measured case had a halogen, a precursor or a large ligand, or was on Mo or a compound.", "A random 75 early fragments were searched again, about three times as hard and from another seed. In rev-vdW-DF2 that found a state over 0.1 eV lower (3% of a mean formation energy) in 6 of them, by at most 0.8 eV. The larger ones among them had had about 50 to 65 starts on PET-MAD, where later ones have 112."], "first_starts_that_became_something_else_on_PET-MAD": {"CH2C(O)CHC(CH)O* + H*": 3, "cyclo[C(CH2)CH(C(CH2)(O))O]*": 1, "cyclo[C(O)CH(C(CH2)(O))CH2]*": 1, "cyclo[C(O)CH2CH2C(O)CH]*": 1}, "formation_energy_eV": {"reaction": "5 CH4(g) + 2 H2O(g) → CH2C(O)CHC(CH2)O* + 9.5 H2(g)", "rev-vdW-DF2": 3.24, "r²SCAN+rVV10": 3.58, "optB88-vdW": 3.22, "RPBE": 6.0, "range": "2.78 eV, 69% of their mean size (0.36 eV without RPBE)", "signs": "agree"}, "in_rev-vdW-DF2": {"bonded": "C to 1 Ru (×4); O to 1 Ru; O to 2 Ru", "bonds_to_the_slab_Å": {"C1–Ru(s)": [2.19], "O5–Ru(s)": [2.02], "C6–Ru(s)": [2.15], "C8–Ru(s)": [2.46], "C9–Ru(s)": [2.18], "O12–Ru(s)": [2.14, 2.14]}, "own_bonds_Å": {"C1–C4": 1.44, "C4–O5": 1.32, "C4–C6": 1.46, "C6–C8": 1.46, "C8–C9": 1.44, "C8–O12": 1.37}, "bader_charge_e": -1.16, "bader_charges_e": {"C1": -0.16, "C4": 0.62, "O5": -1.05, "C6": -0.13, "C8": 0.45, "C9": -0.14, "O12": -1.02}, "work_function_eV": {"clean": 5.2, "with_it": 4.73}, "d_band_centre_of_the_bonded_atoms_when_clean_eV": -1.38, "largest_move_of_a_slab_atom_Å": 0.14, "wavenumbers_cm-1": "134 138 169 269 281 335 353 382 392 413 445 529 554 605 634 679 711 774 839 881 906 917 964 988 1121 1208 1281 1308 1369 1395 1415 3006 3011 3042 3089 3111", "poses_and_their_eV_above_it_on_the_structures_mesh": [["C to 1 Ru (×4); O to 1 Ru; O to 2 Ru", 0.0], ["C to 1 Ru (×5); O to 2 Ru (×2)", 0.15], ["C to 1 Ru (×3); O to 1 Ru (×2)", 0.21], ["C to 1 Ru (×4); O to 2 Ru; O to 1 Ru", 0.29], ["C to 1 Ru (×5); O to 2 Ru (×2)", 0.39]], "structure_Å": "C1 0.00 0.00 2.23; H2 -0.65 0.79 2.62; H3 1.01 -0.03 2.66; C4 -0.62 -1.29 2.05; O5 0.14 -2.37 2.04; C6 -2.06 -1.41 1.88; H7 -2.68 -0.60 2.29; C8 -2.74 -2.69 1.73; C9 -2.20 -4.00 1.94; H10 -1.24 -4.05 2.45; H11 -2.93 -4.75 2.24; O12 -4.10 -2.60 1.55; Ru(s) 0.28 0.19 0.07; Ru(s) 0.34 -2.62 0.04; Ru(s) -2.01 -1.22 -0.26; Ru(s) -2.01 -3.98 -0.23; Ru(s) -4.68 -1.18 0.06; Ru(s) -4.70 -4.00 0.04"}, "run_times": ["a search for a fragment's poses with the learned potential PET-MAD (68 atoms): 580 s on 16 vCPUs (AMD EPYC).", "relaxations with a learned potential, and not DFT (68 atoms): 23 s on one shared H100.", "rev-vdW-DF2 relaxation of a slab, 6 runs (56 to 68 atoms): 27 to 72 s each on 16 vCPUs (AMD EPYC, Intel Xeon).", "rev-vdW-DF2 single point on a slab, with a search for lower electronic states, 3 runs (56 to 68 atoms): 19 to 218 s each on 16 vCPUs (AMD EPYC).", "r²SCAN+rVV10 single point on a slab, with a search for lower electronic states, 2 runs (56 to 68 atoms): 134 to 218 s each on 16 vCPUs (AMD EPYC, Intel Xeon).", "optB88-vdW single point on a slab, with a search for lower electronic states, 2 runs (56 to 68 atoms): 45 to 81 s each on 16 vCPUs (AMD EPYC).", "RPBE single point on a slab, with a search for lower electronic states, 2 runs (56 to 68 atoms): 28 to 65 s each on 16 vCPUs (AMD EPYC, Intel Xeon).", "rev-vdW-DF2 force constants of an adsorbate by finite differences in the DFT code, 2 runs (68 atoms): 349 to 550 s each on 16 vCPUs (Intel Xeon)."]}